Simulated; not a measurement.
{"reaction": "Ti(NMe2)3(OEt) → Ti(NMe2)2(OEt) + NMe2", "what": "Loss of NMe2 from tris(dimethylamido)(ethoxo)titanium as a radical, in the gas", "ligands": {"NMe2": "dimethylamido", "OEt": "ethoxo"}, "about": "Each species is calculated as one uncharged molecule in vacuum, in its lowest form found, whatever its form in a real solid, liquid or vapour. Molecules are chosen to fill series, and some have never been made.", "series": ["Loss of NMe2 from M(NMe2)3(OEt) as a radical, in the gas", "Loss of X from Ti(OEt)X3 as a radical, in the gas", "Loss of NMe2 from Ti(NMe2)3Z as a radical, in the gas"], "method": {"program": "The DFT code, in Gaussian basis sets, with all electrons and scalar relativity (X2C).", "structures": "Shapes, conformers and spins were searched with the learned potential OrbMol-v2. The lowest few of each spin were then relaxed in PBE0-D3(BJ), which also gave the harmonic vibrations. That used x2c-TZVPPall on C and H, and the energies' basis on other atoms.", "energies": "Single points on those structures, each with a search for lower electronic states, in x2c-TZVPPall (quadruple zeta from K on) with added diffuse functions, and with no counterpoise correction. Open shells are unrestricted, and so is a singlet where that lowers it. Each species has the spin that is lowest in ωB97M-V, which is the main method. ωB97M(2) is a double hybrid. Its second-order term can fail badly for a partly filled d shell, above all in the first row.", "CCSD(T)": "On restricted Hartree–Fock orbitals, in x2c-TZVPPall, plus MP2's change on going to x2c-QZVPPall with added diffuse functions. Hf to Hg instead have cc-pwCVTZ-PP and cc-pwCVQZ-PP, with core potentials. The valence is correlated, with any shells just under it, and the rest is frozen. It isn't extrapolated to a complete basis.", "thermal_terms": "An ideal gas at 1 bar, of rigid rotors with PBE0-D3(BJ)'s unscaled harmonic vibrations. The entropy of modes under about 100 cm⁻¹ is damped by Grimme's formula. Only one conformer counts, so entropies and free energies of floppy molecules are rough. All the methods share these terms, and the spin–orbit shift.", "charges_and_bond_orders": "Intrinsic charges and spin populations come from the DFT code's own form of intrinsic atomic orbitals, and bond orders are Wiberg–Mayer indices in similar orbitals.", "spin_orbit_coupling": "Only degenerate radicals' first-order lowering is counted, from their PBE0 orbitals, or for a free atom from the DFT code's built-in PBE atom."}, "check_against_measurements": "This reaction counts as unchecked, as the check had too few cases like it. On 30 measured transition metals' bond enthalpies (nearly all to F, Cl or methyl, and none of them to Zr or Hf), ωB97M-V is off by a mean of 18 kJ/mol (4.8%), and passes the marks that were set beforehand.", "check_of_the_search": "Of 139 random reactions that were searched again, with 2.5 times the effort and other random starts, 0 of 263 species and 2 of 32 saddles came out over 4 kJ/mol lower. The largest fall in a barrier was 41 kJ/mol (13%). The reaction enthalpies moved by a mean of 0.1 kJ/mol (0.04%). That leaves out 1 whose repeat hadn't ended.", "doubts": ["Some of these results are doubtful; see the notes after them."], "products_less_reactants": {"enthalpy_at_298_K_kJ_per_mol": {"ωB97M-V": 307.7, "PBE0-D3(BJ)": 308.0, "r²SCAN-D4": 318.8, "ωB97M(2)": 332.6, "CCSD(T)": 340.3}, "agreement": "The 5 values agree on its sign. They span 33 kJ/mol, or 11% of ωB97M-V's.", "its_parts_kJ_per_mol": {"ωB97M-V electronic energy": 318.1, "spin–orbit shift": 0.0, "PBE0-D3(BJ) zero-point energy": -12.4, "heating to 298 K": 1.9}, "PBE0-D3(BJ)_entropy_at_298_K_J_per_mol_K": 200, "ωB97M-V_Gibbs_energy_at_1_bar_kJ_per_mol": {"298 K": 248, "500 K": 207, "700 K": 166}, "D3(BJ)_dispersion's_part_of_PBE0's_value_kJ_per_mol": 24.9}, "the_broken_bond_in_PBE0-D3(BJ)": {"ligand": "NMe2", "distances_Å": {"Ti–N": 1.897}, "bond_order": 0.96, "relaxed_force_constant_N_per_m": 306, "ligand's_intrinsic_charge_e": -0.32, "ligand's_Bader_charge_e": -0.52, "electronic_energy_to_part_the_unrelaxed_fragments_kJ_per_mol": 356, "their_relaxation_afterwards_kJ_per_mol": {"the rest": -37, "the ligand": -1}}, "ceilings_on_the_rate": {"method": "A rough ceiling, as no path was searched: the equilibrium constant, times the rate at which the two products would rejoin if every collision of hard spheres 5 Å across did so, and at most kT/h. A barrier to rejoining, a change of spin or the need to line up makes the real rate lower, perhaps by powers of ten. It's the forward rate alone, in the high-pressure limit, so a small molecule at a reactor's pressure can be far slower, and a surface far faster. The rates aren't checked against measurements, and an error of 10 kJ/mol changes one 8-fold at 300 °C. The methods share their entropies, whose error can be tenfold too, and isn't in the spread.", "200 °C": {"log10_of_the_rate_per_s": {"ωB97M-V": -13.6, "PBE0-D3(BJ)": -13.6, "r²SCAN-D4": -14.8, "ωB97M(2)": -16.4, "CCSD(T)": -17.2}, "spread_across_methods_in_powers_of_ten": 3.6, "in_ωB97M-V": {"set_by": "the products' parting", "ΔH_kJ_per_mol": 306, "log10_of_the_prefactor_of_exp(−ΔH/RT)_per_s": 20.2}}, "300 °C": {"log10_of_the_rate_per_s": {"ωB97M-V": -7.7, "PBE0-D3(BJ)": -7.7, "r²SCAN-D4": -8.7, "ωB97M(2)": -10.0, "CCSD(T)": -10.7}, "spread_across_methods_in_powers_of_ten": 3.0, "in_ωB97M-V": {"set_by": "the products' parting", "ΔH_kJ_per_mol": 305, "log10_of_the_prefactor_of_exp(−ΔH/RT)_per_s": 20.1}}, "400 °C": {"log10_of_the_rate_per_s": {"ωB97M-V": -3.6, "PBE0-D3(BJ)": -3.6, "r²SCAN-D4": -4.4, "ωB97M(2)": -5.5, "CCSD(T)": -6.1}, "spread_across_methods_in_powers_of_ten": 2.5, "in_ωB97M-V": {"set_by": "the products' parting", "ΔH_kJ_per_mol": 304, "log10_of_the_prefactor_of_exp(−ΔH/RT)_per_s": 20.0}}}, "species": [{"species": "Ti(NMe2)3(OEt)", "name": "tris(dimethylamido)(ethoxo)titanium", "formula": "C8H23N3OTi", "spin": "singlet", "starts_relaxed": {"by the learned potential": 40, "by DFT, until clearly higher": 2}, "in_PBE0-D3(BJ)": {"bonds_to_the_centre": [{"ligand": "NMe2", "count": 3, "distances_Å": {"Ti–N": 1.891}, "bond_order": 1.0, "relaxed_force_constant_N_per_m": 318, "ligand's_intrinsic_charge_e": -0.3}, {"ligand": "OEt", "count": 1, "distances_Å": {"Ti–O": 1.81}, "bond_order": 0.9, "relaxed_force_constant_N_per_m": 307, "ligand's_intrinsic_charge_e": -0.42}], "angles_degrees": {"N–Ti–N": [105, 108], "N–Ti–O": [111, 112]}, "centre's_charge_e": {"intrinsic": 1.35, "Bader": 2.16}, "dipole_moment_D": 0.49, "highest_filled_level_eV": -5.88, "orbital_gap_eV": 5.5, "zero_point_energy_kJ_per_mol": 826.3, "entropy_at_298_K_J_per_mol_K": 615, "strongest_harmonic_infrared_bands_[cm⁻¹,km/mol]": [[602, 199], [994, 415], [1203, 386], [2968, 696], [2998, 252]], "atoms_Å": "Ti 0.000 0.000 0.000; C 0.971 2.021 1.759; N 0.911 1.614 0.378; C 1.508 2.569 -0.514; H 0.504 1.273 2.408; H 0.452 2.975 1.928; H 2.009 2.145 2.099; H 2.574 2.715 -0.289; H 1.423 2.229 -1.546; H 1.024 3.554 -0.436; C -1.448 0.493 -2.450; N -0.268 -0.100 -1.874; C 0.553 -0.770 -2.847; H -2.065 0.960 -1.679; H -1.191 1.267 -3.188; H -2.069 -0.256 -2.964; H 1.420 -1.224 -2.367; H 0.917 -0.072 -3.615; H -0.004 -1.561 -3.370; C 0.690 -2.731 0.416; N 1.197 -1.384 0.498; C 2.544 -1.325 0.996; H -0.336 -2.740 0.037; H 0.684 -3.227 1.397; H 1.295 -3.349 -0.263; H 2.625 -1.764 2.001; H 2.886 -0.291 1.045; H 3.237 -1.882 0.348; C -1.796 -1.384 2.931; C -2.304 -0.246 2.069; O -1.567 -0.108 0.899; H -1.864 -2.332 2.394; H -0.750 -1.223 3.202; H -2.383 -1.464 3.849; H -3.355 -0.418 1.807; H -2.269 0.694 2.637"}}, {"species": "Ti(NMe2)2(OEt)", "name": "bis(dimethylamido)(ethoxo)titanium", "formula": "C6H17N2OTi", "spin": "doublet", "⟨S²⟩_in_ωB97M-V": 0.753, "starts_relaxed": {"by the learned potential": 40, "by DFT, until clearly higher": 3}, "in_PBE0-D3(BJ)": {"bonds_to_the_centre": [{"ligand": "NMe2", "count": 2, "distances_Å": {"Ti–N": 1.91}, "bond_order": 0.95, "relaxed_force_constant_N_per_m": 289, "ligand's_intrinsic_charge_e": -0.37}, {"ligand": "OEt", "count": 1, "distances_Å": {"Ti–O": 1.794}, "bond_order": 0.96, "relaxed_force_constant_N_per_m": 377, "ligand's_intrinsic_charge_e": -0.41}], "angles_degrees": {"N–Ti–N": [123], "N–Ti–O": [117, 120]}, "centre's_charge_e": {"intrinsic": 1.16, "Bader": 1.79}, "centre's_intrinsic_spin_population": 1.1, "dipole_moment_D": 0.22, "highest_filled_level_eV": -4.79, "orbital_gap_eV": 4.1, "zero_point_energy_kJ_per_mol": 611.2, "entropy_at_298_K_J_per_mol_K": 536, "strongest_harmonic_infrared_bands_[cm⁻¹,km/mol]": [[605, 216], [994, 243], [1223, 627], [2970, 501], [3005, 265]], "atoms_Å": "Ti 0.000 0.000 0.000; C -2.299 -1.881 0.312; N -1.800 -0.618 -0.167; C -2.838 0.171 -0.784; H -1.518 -2.447 0.826; H -3.119 -1.739 1.030; H -2.685 -2.507 -0.505; H -3.658 0.378 -0.082; H -3.274 -0.343 -1.653; H -2.443 1.129 -1.128; C 1.421 -2.568 0.590; N 1.435 -1.128 0.575; C 2.702 -0.599 1.015; H 0.479 -2.959 0.199; H 2.226 -2.983 -0.033; H 1.554 -2.969 1.606; H 2.931 -0.904 2.046; H 3.529 -0.949 0.380; H 2.700 0.492 0.986; C 2.098 3.316 -0.139; C 0.699 3.033 -0.644; O 0.317 1.720 -0.403; H 2.158 3.151 0.939; H 2.377 4.352 -0.342; H 2.822 2.663 -0.629; H 0.646 3.229 -1.722; H -0.016 3.710 -0.160"}}, {"species": "NMe2", "name": "dimethylaminyl radical", "formula": "C2H6N", "smiles": "C[N]C", "spin": "doublet", "⟨S²⟩_in_ωB97M-V": 0.754}], "notes_on_the_results": {"doubts": ["ωB97M-V's reaction energy is 33 kJ/mol below CCSD(T)'s 351 (both electronic), so the main value is unsure."]}, "run_times": ["search over shapes, conformers and spins, with the learned potential OrbMol-v2, 3 runs (9 to 36 atoms): 11 to 356 s each on 4 vCPUs (AMD EPYC).", "PBE0-D3(BJ) relaxations and vibrations, in the DFT code, 2 runs (27 to 36 atoms): 761 to 854 s each on 16 vCPUs (AMD EPYC).", "single points in four functionals, with PBE0's charges and bond orders, in the DFT code, 2 runs (27 to 36 atoms): 277 to 373 s each on 16 vCPUs (AMD EPYC).", "PBE0-D3(BJ) relaxations and vibrations, in the DFT code (9 atoms): 16 s on 4 vCPUs (AMD EPYC).", "single points in four functionals, with PBE0's charges and bond orders, in the DFT code (9 atoms): 31 s on 4 vCPUs (AMD EPYC).", "CCSD(T) in a triple-zeta basis, and MP2 in a quadruple-zeta one, in the DFT code, 2 runs (27 to 36 atoms): 79 to 112 s each on one H200.", "CCSD(T) in a triple-zeta basis, and MP2 in a quadruple-zeta one, in the DFT code (9 atoms): 28 s on 8 vCPUs (AMD EPYC).", "PBE0-D3(BJ) single points of the two unrelaxed fragments, in the DFT code (27 atoms): 29 s on 8 vCPUs (AMD EPYC)."]}